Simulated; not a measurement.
{"formula": "HgZnS2", "space_group": "Pmn2_1", "property": "doping limits", "method": {"name": "r²SCAN supercells of the charged native defects, at one k-point, corrected for their size, and set against HSE06's band edges", "program": "VASP 6.6.1, with our DFT code for the band edges and the permittivity, and pydefect 0.10.1 for the correction", "known_error": "Where two crystals' limits differed by 0.75 eV or more, the one with the lower value had reached the higher measured carrier density in 26 of 26 p-type pairs, mostly against three oxides, and 36 of 47 n-type ones, and in wide gaps the limits can be too hopeful by 0.7 eV or more."}, "notes": ["The limits are from vacancies of Hg, Zn and S; interstitial Hg, Zn and S; the antisites S on Hg, S on Zn, Hg on S and Zn on S. Net charges are in brackets, with any spin. With its electrons paired, each is taken at its usual charges, or, if it has none, at growing charges of both signs, up to one that is too great for it, and beyond 4 only as far as its ions' full charges lead. Unpaired electrons are tried where one of those states has a level for them. A listed state needn't be the defect's stable one anywhere in the gap, and at a high charge may include carriers that the host traps beside it. The supercell has 48 atoms, and its images lie 9.6 Å apart. There, at one mean-value k-point, away from Γ, VASP relaxed 60 defect structures with PBEsol, and then, with r²SCAN, each defect's best at each charge that it held. A relaxation stops, often at its first step in the second functional, once it is predicted to gain under 4 meV more in the first or 8 meV in the second, and that gain is counted. One that runs out of steps may have up to 50 meV left. The size correction (after Kumagai and Oba) uses a static permittivity of 12.1 to 14.9 by axis.", "A limit is the Fermi level at which the first of these native defects costs nothing, and says nothing of whether a dopant dissolves or is shallow."], "caution": "Some of these results are doubtful; see the notes after them.", "values": {"host_band_gap_eV": 1.49, "p_type_limit_above_valence_band_eV": -0.13, "n_type_limit_below_conduction_band_eV": -0.15, "growth_for_these_limits": "the best for each doping"}, "structure": {"cell": {"a": 3.957, "b": 7.012, "c": 6.495}, "sites": [["Hg", "2a", 0, 0.1002, 0], ["Zn", "2a", 0, 0.4212, 0.4962], ["S", "2a", 0, 0.1066, 0.6062], ["S", "2a", 0, 0.4409, 0.1331]], "relaxed_in": "r²SCAN", "starting_structure": "a calculated one from the Alexandria database"}, "ground_state": {"method": "r²SCAN", "program": "our DFT code", "energy_above_hull_meV_per_atom": 39, "magnetic_order": "none"}, "notes_on_the_results": {"notes": ["Aligned by the mean electrostatic potential, HSE06's valence-band top lies 0.37 eV below r²SCAN's, and its conduction-band bottom 0.24 eV above r²SCAN's, whose gap is 0.89 eV with the supercell's settings. These values leave out spin–orbit coupling, which hardly changes the ground state's gap. The chemical potentials are bounded by the crystal's competing phases, calculated in our DFT code with r²SCAN at 0 K. Any lower form of its own formula is ignored. These energies put the crystal 39 meV per atom above its competing phases of other formulas, so it is taken as level with them, which narrows the chemical potentials' range or fixes them.", "p-type limit: −0.13 eV, counted from the valence-band top into the gap, and so inside the band. Only with the Fermi level there would the S vacancy (2+) cost nothing. By HSE06's edges that is too near the edge to tell whether p-type doping is hindered. This is with chemical potentials, counted from the elements at 0 K, of −0.48 eV for Hg, −1.96 eV for Zn and 0.00 eV for S, in equilibrium with elemental S, solid HgS from the Materials Project and solid ZnS from the Materials Project.", "In that growth, with the Fermi level at the valence-band top, the formation energies, in the order in which the donors would pin it, are 0.26 eV for the S vacancy (2+), 0.42 eV for interstitial Hg (2+), 0.43 eV for Hg on S (2+), 0.64 eV for interstitial Zn (2+), 0.66 eV for S on Hg (2+), 1.80 eV for Zn on S (4+), 1.15 eV for S on Zn (2+), 0.92 eV for S on Hg (+, spin 1/2), 2.01 eV for Zn on S (2+) and 1.25 eV for S on Zn (+, spin 1/2). Around the S vacancy (2+), its nearest Zn (at first 2.32 Å away) moves about 0.55 Å outwards, and its 3 nearest Hg (at first 2.55 Å away) move about 0.5 Å outwards.", "n-type limit: −0.15 eV, counted from the conduction-band bottom into the gap, and so inside the band. Only with the Fermi level there would the Zn vacancy (2−) cost nothing. By HSE06's edges that is too near the edge to tell whether n-type doping is hindered. This is with chemical potentials, counted from the elements at 0 K, of 0.00 eV for Hg, −1.48 eV for Zn and −0.48 eV for S, in equilibrium with elemental Hg, solid HgS from the Materials Project and solid ZnS from the Materials Project.", "In that growth, with the Fermi level at the conduction-band bottom, the formation energies, in the order in which the acceptors would pin it, are 0.30 eV for the Zn vacancy (2−), 0.34 eV for the Hg vacancy (2−), 1.14 eV for the S vacancy (2−), 1.04 eV for the S vacancy (−, spin 1/2), 4.89 eV for Hg on S (4−), 2.62 eV for Hg on S (2−), 3.01 eV for interstitial S (2−), 6.33 eV for Zn on S (4−), 1.65 eV for the Zn vacancy (−, spin 1/2), 5.24 eV for Zn on S (3−, spin 1/2), 3.88 eV for Zn on S (2−), 2.35 eV for Hg on S (−, spin 1/2), 2.83 eV for interstitial S (−, spin 1/2) and 3.55 eV for Zn on S (−, spin 1/2). Where a defect costs more at a greater charge, by these energies it never takes that charge with the Fermi level in the gap. Around the Zn vacancy (2−), its 4 nearest S (at first 2.32 to 2.37 Å away) move about 0.05 Å inwards.", "S on Hg (4+), S on Hg (3+), S on Zn (4+), S on Zn (3+), Hg on S (4+) and Hg on S (3+) are left out, since each doesn't hold that charge here, and takes electrons from the valence band or from distant atoms. Hg on S (3−) is left out, since it doesn't hold that charge here, and gives electrons to the conduction band or to distant atoms. Whether a defect holds a charge was tested only in PBEsol or r²SCAN, so a state that is left out might be held with the Fermi level between r²SCAN's band edge and HSE06's. Both limits lie beyond r²SCAN's own band edges, so such a state could pin the Fermi level sooner. A hole or an electron in a wide orbital that is made of a band's own states is taken to move with that band's edge from r²SCAN to HSE06. The formation energies above include that change, which is 0.37 eV for the Zn vacancy (−, spin 1/2).", "The remaining notes are on the crystal's structure and ground state.", "Another structure of this formula, one built by analogy in space group P-4m2, lies 5 meV per atom below the crystal.", "Without spin–orbit coupling, a narrow gap in r²SCAN of a compound of Sb, Te, Hg or Tl can be too wide as well as too narrow."]}, "run_times": {"this_property": ["Our DFT code, r²SCAN single point (8 atoms, 54 k-points): 9 s on 4 vCPUs (Intel Xeon).", "Our DFT code, HSE06 single point (8 atoms, 108 k-points): 96 s on 16 vCPUs (Intel Xeon).", "Our DFT code, r²SCAN single point with band energies (8 atoms, 108 k-points, bands at 4 k-points): 12 s on 4 vCPUs (Intel Xeon).", "Our DFT code, r²SCAN DFPT Γ-point phonons, permittivity and Born charges with their ground state (8 atoms, 128 k-points, further k-points of its own for the field's response): 47 s on 16 vCPUs (Intel Xeon).", "pydefect, finite-size charge corrections, 84 runs: 2 to 3 s each on 4 vCPUs, summing to 2.9 min.", "Its runs, timed or not, include those on the perfect crystal, and any on an element, but not those behind its hull of competing phases."]}}